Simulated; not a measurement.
{"series": "A molecule breaks one of a surface atom's bonds (the etchant: PF₅; the proton's relay: none; the atom's end groups: F₃; the atom's bonds to the solid: 1; the earlier steps: 2 × HF; the kind of bond: one to the solid)", "what_changes": "the surface and its site", "about": "These values are gathered from the members' own records, and the series may have further members that aren't given here. A pair of members is compared in the methods that have both. The methods disagree on it if two put it in opposite orders, each by more than any stated margin, and it's otherwise too close to tell if one is within that margin. Signs are counted likewise. A percentage is null where the mean size is within the margin. Agreement between methods doesn't show that they're right.", "quantities": [{"quantity": "the barrier from the lowest earlier minimum on the surface to the saddle, in eV", "methods_and_checks": ["Plane-wave PAW DFT on slabs in VASP 6.6.1, with no zero-point terms. A learned potential proposed the structures, r²SCAN+rVV10 converged them, and any other method is a single point on those. Where 17 saddles from the same search were set against experiments, mostly for small molecules on silicon and metals, r²SCAN+rVV10's energy from the gas was off by 0.38 eV on average (70% of their mean size), and too low in 16. Against seven measured activation energies of eliminations from silanes, halodisilanes and germanes in the gas, r²SCAN+rVV10 with zero-point terms was off by 0.18 eV on average (8%), and missed our mark on the changes between like reactions (0.28 eV off, or about 100% of their mean size). On those molecules ωB97M-V (7%) and CCSD(T) (5%) met our marks. The highest step of one atom's removal didn't predict the measured activation energies of eight whole etches of Si and SiO₂, and missed our mark. Three of those, all by halogens or their atoms, had a stage for which no path to a stable product was found, and the other five were off by 0.8 eV on average (about 80%). These checks, and any counts of repeated searches, are from calculations in our DFT code, another code. The quickest 26 of 28 steps that were searched afresh in both codes had the same sort of outcome, though in one a search found only a part of the path. Their r²SCAN+rVV10 barriers and other energies differed by a mean 0.018 eV (under 2%), and by at most 0.05 eV but for two reaction energies (0.13 and 0.28 eV), whose searches probably found different products. The other 2 weren't compared. RPBE has no dispersion term, so can put a state that dispersion binds, as it does a large adsorbed molecule, far too high. The methods' agreement is therefore also counted without it. A value “on a cluster” is a hybrid's on the slab, corrected to the named method on a cluster that is cut from it, and so isn't independent of that hybrid's."], "members": [{"member": "amorphous SiO₂ with 4.1 OH per nm²; site 1; (*O)SiF₃; bond to *O (a back bond)", "note": "Its own record lists a doubt.", "r²SCAN+rVV10": 1.23, "HSE06-D3(BJ)": 1.38, "rev-vdW-DF2": 1.29, "RPBE": 1.73, "ωB97M-V on a cluster": 1.26}, {"member": "α-cristobalite SiO₂(101) with 4.9 single silanols per nm²; site 1; (*O)SiF₃; bond to *O (a back bond)", "r²SCAN+rVV10": 1.61, "HSE06-D3(BJ)": 2.0, "rev-vdW-DF2": 1.81, "RPBE": 3.34, "ωB97M-V on a cluster": 1.8}], "agreement": {"margin": 0.03, "all methods but RPBE and ωB97M-V on a cluster": {"on_each_member's_sign": {"agree": 2, "disagree": 0}, "on_each_pair's_order": {"agree": 1, "disagree": 0}}, "all methods": {"on_each_member's_sign": {"agree": 2, "disagree": 0}, "on_each_pair's_order": {"agree": 1, "disagree": 0}}, "HSE06-D3(BJ) against r²SCAN+rVV10": {"on_each_member's_sign": {"agree": 2, "disagree": 0}, "on_each_pair's_order": {"agree": 1, "disagree": 0}, "mean_difference": 0.27, "mean_absolute_difference_as_percent_of_the_mean_size": 19.0, "mean_absolute_difference_in_changes_between_members_as_percent_of_their_mean_size": 63.2}, "rev-vdW-DF2 against r²SCAN+rVV10": {"on_each_member's_sign": {"agree": 2, "disagree": 0}, "on_each_pair's_order": {"agree": 1, "disagree": 0}, "mean_difference": 0.13, "mean_absolute_difference_as_percent_of_the_mean_size": 9.2, "mean_absolute_difference_in_changes_between_members_as_percent_of_their_mean_size": 36.8}, "RPBE against r²SCAN+rVV10": {"on_each_member's_sign": {"agree": 2, "disagree": 0}, "on_each_pair's_order": {"agree": 1, "disagree": 0}, "mean_difference": 1.11, "mean_absolute_difference_as_percent_of_the_mean_size": 78.5, "mean_absolute_difference_in_changes_between_members_as_percent_of_their_mean_size": 323.7}, "ωB97M-V on a cluster against r²SCAN+rVV10": {"on_each_member's_sign": {"agree": 2, "disagree": 0}, "on_each_pair's_order": {"agree": 1, "disagree": 0}, "mean_difference": 0.11, "mean_absolute_difference_as_percent_of_the_mean_size": 7.7, "mean_absolute_difference_in_changes_between_members_as_percent_of_their_mean_size": 42.1}}}, {"quantity": "the largest rise on the whole way from the reactants to the products, any desorption included, in eV", "methods_and_checks": ["Plane-wave PAW DFT on slabs in VASP 6.6.1, with no zero-point terms. A learned potential proposed the structures, r²SCAN+rVV10 converged them, and any other method is a single point on those. Where 17 saddles from the same search were set against experiments, mostly for small molecules on silicon and metals, r²SCAN+rVV10's energy from the gas was off by 0.38 eV on average (70% of their mean size), and too low in 16. Against seven measured activation energies of eliminations from silanes, halodisilanes and germanes in the gas, r²SCAN+rVV10 with zero-point terms was off by 0.18 eV on average (8%), and missed our mark on the changes between like reactions (0.28 eV off, or about 100% of their mean size). On those molecules ωB97M-V (7%) and CCSD(T) (5%) met our marks. The highest step of one atom's removal didn't predict the measured activation energies of eight whole etches of Si and SiO₂, and missed our mark. Three of those, all by halogens or their atoms, had a stage for which no path to a stable product was found, and the other five were off by 0.8 eV on average (about 80%). These checks, and any counts of repeated searches, are from calculations in our DFT code, another code. The quickest 26 of 28 steps that were searched afresh in both codes had the same sort of outcome, though in one a search found only a part of the path. Their r²SCAN+rVV10 barriers and other energies differed by a mean 0.018 eV (under 2%), and by at most 0.05 eV but for two reaction energies (0.13 and 0.28 eV), whose searches probably found different products. The other 2 weren't compared. RPBE has no dispersion term, so can put a state that dispersion binds, as it does a large adsorbed molecule, far too high. The methods' agreement is therefore also counted without it. A value “on a cluster” is a hybrid's on the slab, corrected to the named method on a cluster that is cut from it, and so isn't independent of that hybrid's."], "members": [{"member": "amorphous SiO₂ with 4.1 OH per nm²; site 1; (*O)SiF₃; bond to *O (a back bond)", "note": "Its own record lists a doubt.", "r²SCAN+rVV10": 1.23, "HSE06-D3(BJ)": 1.38, "rev-vdW-DF2": 1.29, "RPBE": 2.13, "ωB97M-V on a cluster": 1.26}, {"member": "α-cristobalite SiO₂(101) with 4.9 single silanols per nm²; site 1; (*O)SiF₃; bond to *O (a back bond)", "r²SCAN+rVV10": 1.61, "HSE06-D3(BJ)": 2.0, "rev-vdW-DF2": 1.81, "RPBE": 3.56, "ωB97M-V on a cluster": 1.8}], "agreement": {"margin": 0.03, "all methods but RPBE and ωB97M-V on a cluster": {"on_each_member's_sign": {"agree": 2, "disagree": 0}, "on_each_pair's_order": {"agree": 1, "disagree": 0}}, "all methods": {"on_each_member's_sign": {"agree": 2, "disagree": 0}, "on_each_pair's_order": {"agree": 1, "disagree": 0}}, "HSE06-D3(BJ) against r²SCAN+rVV10": {"on_each_member's_sign": {"agree": 2, "disagree": 0}, "on_each_pair's_order": {"agree": 1, "disagree": 0}, "mean_difference": 0.27, "mean_absolute_difference_as_percent_of_the_mean_size": 19.0, "mean_absolute_difference_in_changes_between_members_as_percent_of_their_mean_size": 63.2}, "rev-vdW-DF2 against r²SCAN+rVV10": {"on_each_member's_sign": {"agree": 2, "disagree": 0}, "on_each_pair's_order": {"agree": 1, "disagree": 0}, "mean_difference": 0.13, "mean_absolute_difference_as_percent_of_the_mean_size": 9.2, "mean_absolute_difference_in_changes_between_members_as_percent_of_their_mean_size": 36.8}, "RPBE against r²SCAN+rVV10": {"on_each_member's_sign": {"agree": 2, "disagree": 0}, "on_each_pair's_order": {"agree": 1, "disagree": 0}, "mean_difference": 1.42, "mean_absolute_difference_as_percent_of_the_mean_size": 100.4, "mean_absolute_difference_in_changes_between_members_as_percent_of_their_mean_size": 276.3}, "ωB97M-V on a cluster against r²SCAN+rVV10": {"on_each_member's_sign": {"agree": 2, "disagree": 0}, "on_each_pair's_order": {"agree": 1, "disagree": 0}, "mean_difference": 0.11, "mean_absolute_difference_as_percent_of_the_mean_size": 7.7, "mean_absolute_difference_in_changes_between_members_as_percent_of_their_mean_size": 42.1}}}, {"quantity": "the saddle's energy from the gas, in eV", "methods_and_checks": ["Plane-wave PAW DFT on slabs in VASP 6.6.1, with no zero-point terms. A learned potential proposed the structures, r²SCAN+rVV10 converged them, and any other method is a single point on those. Where 17 saddles from the same search were set against experiments, mostly for small molecules on silicon and metals, r²SCAN+rVV10's energy from the gas was off by 0.38 eV on average (70% of their mean size), and too low in 16. Against seven measured activation energies of eliminations from silanes, halodisilanes and germanes in the gas, r²SCAN+rVV10 with zero-point terms was off by 0.18 eV on average (8%), and missed our mark on the changes between like reactions (0.28 eV off, or about 100% of their mean size). On those molecules ωB97M-V (7%) and CCSD(T) (5%) met our marks. The highest step of one atom's removal didn't predict the measured activation energies of eight whole etches of Si and SiO₂, and missed our mark. Three of those, all by halogens or their atoms, had a stage for which no path to a stable product was found, and the other five were off by 0.8 eV on average (about 80%). These checks, and any counts of repeated searches, are from calculations in our DFT code, another code. The quickest 26 of 28 steps that were searched afresh in both codes had the same sort of outcome, though in one a search found only a part of the path. Their r²SCAN+rVV10 barriers and other energies differed by a mean 0.018 eV (under 2%), and by at most 0.05 eV but for two reaction energies (0.13 and 0.28 eV), whose searches probably found different products. The other 2 weren't compared. RPBE has no dispersion term, so can put a state that dispersion binds, as it does a large adsorbed molecule, far too high. The methods' agreement is therefore also counted without it. A value “on a cluster” is a hybrid's on the slab, corrected to the named method on a cluster that is cut from it, and so isn't independent of that hybrid's."], "members": [{"member": "amorphous SiO₂ with 4.1 OH per nm²; site 1; (*O)SiF₃; bond to *O (a back bond)", "note": "Its own record lists a doubt.", "r²SCAN+rVV10": 0.76, "HSE06-D3(BJ)": 1.03, "rev-vdW-DF2": 0.95, "RPBE": 2.13, "ωB97M-V on a cluster": 0.91}, {"member": "α-cristobalite SiO₂(101) with 4.9 single silanols per nm²; site 1; (*O)SiF₃; bond to *O (a back bond)", "r²SCAN+rVV10": 1.23, "HSE06-D3(BJ)": 1.66, "rev-vdW-DF2": 1.55, "RPBE": 3.56, "ωB97M-V on a cluster": 1.46}], "agreement": {"margin": 0.03, "all methods but RPBE and ωB97M-V on a cluster": {"on_each_member's_sign": {"agree": 2, "disagree": 0}, "on_each_pair's_order": {"agree": 1, "disagree": 0}}, "all methods": {"on_each_member's_sign": {"agree": 2, "disagree": 0}, "on_each_pair's_order": {"agree": 1, "disagree": 0}}, "HSE06-D3(BJ) against r²SCAN+rVV10": {"on_each_member's_sign": {"agree": 2, "disagree": 0}, "on_each_pair's_order": {"agree": 1, "disagree": 0}, "mean_difference": 0.35, "mean_absolute_difference_as_percent_of_the_mean_size": 35.2, "mean_absolute_difference_in_changes_between_members_as_percent_of_their_mean_size": 34.0}, "rev-vdW-DF2 against r²SCAN+rVV10": {"on_each_member's_sign": {"agree": 2, "disagree": 0}, "on_each_pair's_order": {"agree": 1, "disagree": 0}, "mean_difference": 0.255, "mean_absolute_difference_as_percent_of_the_mean_size": 25.6, "mean_absolute_difference_in_changes_between_members_as_percent_of_their_mean_size": 27.7}, "RPBE against r²SCAN+rVV10": {"on_each_member's_sign": {"agree": 2, "disagree": 0}, "on_each_pair's_order": {"agree": 1, "disagree": 0}, "mean_difference": 1.85, "mean_absolute_difference_as_percent_of_the_mean_size": 185.9, "mean_absolute_difference_in_changes_between_members_as_percent_of_their_mean_size": 204.3}, "ωB97M-V on a cluster against r²SCAN+rVV10": {"on_each_member's_sign": {"agree": 2, "disagree": 0}, "on_each_pair's_order": {"agree": 1, "disagree": 0}, "mean_difference": 0.19, "mean_absolute_difference_as_percent_of_the_mean_size": 19.1, "mean_absolute_difference_in_changes_between_members_as_percent_of_their_mean_size": 17.0}}}, {"quantity": "the adsorption energy, in eV", "methods_and_checks": ["Plane-wave PAW DFT on slabs in VASP 6.6.1, with no zero-point terms. A learned potential proposed the structures, r²SCAN+rVV10 converged them, and any other method is a single point on those. Where 17 saddles from the same search were set against experiments, mostly for small molecules on silicon and metals, r²SCAN+rVV10's energy from the gas was off by 0.38 eV on average (70% of their mean size), and too low in 16. Against seven measured activation energies of eliminations from silanes, halodisilanes and germanes in the gas, r²SCAN+rVV10 with zero-point terms was off by 0.18 eV on average (8%), and missed our mark on the changes between like reactions (0.28 eV off, or about 100% of their mean size). On those molecules ωB97M-V (7%) and CCSD(T) (5%) met our marks. The highest step of one atom's removal didn't predict the measured activation energies of eight whole etches of Si and SiO₂, and missed our mark. Three of those, all by halogens or their atoms, had a stage for which no path to a stable product was found, and the other five were off by 0.8 eV on average (about 80%). These checks, and any counts of repeated searches, are from calculations in our DFT code, another code. The quickest 26 of 28 steps that were searched afresh in both codes had the same sort of outcome, though in one a search found only a part of the path. Their r²SCAN+rVV10 barriers and other energies differed by a mean 0.018 eV (under 2%), and by at most 0.05 eV but for two reaction energies (0.13 and 0.28 eV), whose searches probably found different products. The other 2 weren't compared. RPBE has no dispersion term, so can put a state that dispersion binds, as it does a large adsorbed molecule, far too high. The methods' agreement is therefore also counted without it. A value “on a cluster” is a hybrid's on the slab, corrected to the named method on a cluster that is cut from it, and so isn't independent of that hybrid's."], "members": [{"member": "amorphous SiO₂ with 4.1 OH per nm²; site 1; (*O)SiF₃; bond to *O (a back bond)", "note": "Its own record lists a doubt.", "r²SCAN+rVV10": -0.47, "HSE06-D3(BJ)": -0.35, "rev-vdW-DF2": -0.35, "RPBE": 0.39, "ωB97M-V on a cluster": -0.35}, {"member": "α-cristobalite SiO₂(101) with 4.9 single silanols per nm²; site 1; (*O)SiF₃; bond to *O (a back bond)", "r²SCAN+rVV10": -0.38, "HSE06-D3(BJ)": -0.33, "rev-vdW-DF2": -0.27, "RPBE": 0.22, "ωB97M-V on a cluster": -0.34}], "agreement": {"margin": 0.03, "all methods but RPBE and ωB97M-V on a cluster": {"on_each_member's_sign": {"agree": 2, "disagree": 0}, "on_each_pair's_order": {"agree": 0, "disagree": 0, "too_close_to_tell": 1}}, "all methods": {"on_each_member's_sign": {"agree": 0, "disagree": 2}, "on_each_pair's_order": {"agree": 0, "disagree": 1}}, "HSE06-D3(BJ) against r²SCAN+rVV10": {"on_each_member's_sign": {"agree": 2, "disagree": 0}, "on_each_pair's_order": {"agree": 0, "disagree": 0, "too_close_to_tell": 1}, "mean_difference": 0.085, "mean_absolute_difference_as_percent_of_the_mean_size": 20.0, "mean_absolute_difference_in_changes_between_members_as_percent_of_their_mean_size": 77.8}, "rev-vdW-DF2 against r²SCAN+rVV10": {"on_each_member's_sign": {"agree": 2, "disagree": 0}, "on_each_pair's_order": {"agree": 1, "disagree": 0}, "mean_difference": 0.115, "mean_absolute_difference_as_percent_of_the_mean_size": 27.1, "mean_absolute_difference_in_changes_between_members_as_percent_of_their_mean_size": 11.1}, "RPBE against r²SCAN+rVV10": {"on_each_member's_sign": {"agree": 0, "disagree": 2}, "on_each_pair's_order": {"agree": 0, "disagree": 1}, "mean_difference": 0.73, "mean_absolute_difference_as_percent_of_the_mean_size": 171.8, "mean_absolute_difference_in_changes_between_members_as_percent_of_their_mean_size": 288.9}, "ωB97M-V on a cluster against r²SCAN+rVV10": {"on_each_member's_sign": {"agree": 2, "disagree": 0}, "on_each_pair's_order": {"agree": 0, "disagree": 0, "too_close_to_tell": 1}, "mean_difference": 0.08, "mean_absolute_difference_as_percent_of_the_mean_size": 18.8, "mean_absolute_difference_in_changes_between_members_as_percent_of_their_mean_size": 88.9}}}, {"quantity": "the reaction energy, in eV", "methods_and_checks": ["Plane-wave PAW DFT on slabs in VASP 6.6.1, with no zero-point terms. A learned potential proposed the structures, r²SCAN+rVV10 converged them, and any other method is a single point on those. Where 17 saddles from the same search were set against experiments, mostly for small molecules on silicon and metals, r²SCAN+rVV10's energy from the gas was off by 0.38 eV on average (70% of their mean size), and too low in 16. Against seven measured activation energies of eliminations from silanes, halodisilanes and germanes in the gas, r²SCAN+rVV10 with zero-point terms was off by 0.18 eV on average (8%), and missed our mark on the changes between like reactions (0.28 eV off, or about 100% of their mean size). On those molecules ωB97M-V (7%) and CCSD(T) (5%) met our marks. The highest step of one atom's removal didn't predict the measured activation energies of eight whole etches of Si and SiO₂, and missed our mark. Three of those, all by halogens or their atoms, had a stage for which no path to a stable product was found, and the other five were off by 0.8 eV on average (about 80%). These checks, and any counts of repeated searches, are from calculations in our DFT code, another code. The quickest 26 of 28 steps that were searched afresh in both codes had the same sort of outcome, though in one a search found only a part of the path. Their r²SCAN+rVV10 barriers and other energies differed by a mean 0.018 eV (under 2%), and by at most 0.05 eV but for two reaction energies (0.13 and 0.28 eV), whose searches probably found different products. The other 2 weren't compared. RPBE has no dispersion term, so can put a state that dispersion binds, as it does a large adsorbed molecule, far too high. The methods' agreement is therefore also counted without it. A value “on a cluster” is a hybrid's on the slab, corrected to the named method on a cluster that is cut from it, and so isn't independent of that hybrid's."], "members": [{"member": "amorphous SiO₂ with 4.1 OH per nm²; site 1; (*O)SiF₃; bond to *O (a back bond)", "note": "Its own record lists a doubt. It's to the lowest product found. The path's own is +0.09 eV in r²SCAN+rVV10.", "r²SCAN+rVV10": -0.15, "HSE06-D3(BJ)": -0.14, "rev-vdW-DF2": -0.17, "RPBE": -0.13}, {"member": "α-cristobalite SiO₂(101) with 4.9 single silanols per nm²; site 1; (*O)SiF₃; bond to *O (a back bond)", "r²SCAN+rVV10": -0.17, "HSE06-D3(BJ)": -0.14, "rev-vdW-DF2": -0.19, "RPBE": -0.08, "ωB97M-V on a cluster": -0.15}], "agreement": {"margin": 0.03, "all methods but RPBE and ωB97M-V on a cluster": {"on_each_member's_sign": {"agree": 2, "disagree": 0}, "on_each_pair's_order": {"agree": 0, "disagree": 0, "too_close_to_tell": 1}}, "all methods": {"on_each_member's_sign": {"agree": 2, "disagree": 0}, "on_each_pair's_order": {"agree": 0, "disagree": 0, "too_close_to_tell": 1}}, "HSE06-D3(BJ) against r²SCAN+rVV10": {"on_each_member's_sign": {"agree": 2, "disagree": 0}, "on_each_pair's_order": {"agree": 0, "disagree": 0, "too_close_to_tell": 1}, "mean_difference": 0.02, "mean_absolute_difference_as_percent_of_the_mean_size": 12.5, "mean_absolute_difference_in_changes_between_members_as_percent_of_their_mean_size": null}, "rev-vdW-DF2 against r²SCAN+rVV10": {"on_each_member's_sign": {"agree": 2, "disagree": 0}, "on_each_pair's_order": {"agree": 0, "disagree": 0, "too_close_to_tell": 1}, "mean_difference": -0.02, "mean_absolute_difference_as_percent_of_the_mean_size": 12.5, "mean_absolute_difference_in_changes_between_members_as_percent_of_their_mean_size": null}, "RPBE against r²SCAN+rVV10": {"on_each_member's_sign": {"agree": 2, "disagree": 0}, "on_each_pair's_order": {"agree": 0, "disagree": 0, "too_close_to_tell": 1}, "mean_difference": 0.055, "mean_absolute_difference_as_percent_of_the_mean_size": 34.4, "mean_absolute_difference_in_changes_between_members_as_percent_of_their_mean_size": null}}}]}